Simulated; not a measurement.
{"material": "amorphous Y₀.₇Ti₀.₃O₁.₄₁N₀.₁₆ on GaN", "family": "amorphous insulators on GaN and silicon carbide", "design": {"channel": "GaN", "host": "Y", "guest": "Ti", "share": 0.3, "nitrogen": 0.1}, "what": "one cell of amorphous Y₀.₇Ti₀.₃O₁.₄₁N₀.₁₆", "formula": "Ti12Y28N6O57", "method": "Quenched from the melt with the learned potential PET-MAD, which also gave the vibrations, and relaxed with its cell in r²SCAN (our DFT code). The gap with vibrations is from one snapshot, so its difference from the gap at rest is noisy. A gap is at Γ. It passes over one filled level for every 20 anions, and up to as many empty ones that are spread over fewer than ten atoms. The optical permittivity is from r²SCAN in VASP.", "check_against_measurements": {"summary": "Barriers for holes were compared with 18 photoemission values from three groups, mostly of simple oxides on GaN. A change of insulator within one group's values was 0.63 eV off, against 1.03 eV for predicting no change, but among the metal oxides alone it was hardly better than predicting no change. Barriers for electrons failed the same check (1.6 eV off, no better than no change), and oxynitrides, the interface's own dipole and the other properties are unchecked.", "properties": {"barrier for holes": {"bar": "missed, with an error in a change of 0.63 eV, where 0.5 was allowed and predicting no change gives 1.03", "least_change_taken_as_resolved": "0.65 eV"}}, "failed": {"barrier for electrons": "an error in a change of 1.63 eV, against a bar of 0.50 and 1.60 for predicting no change"}}, "known_limit": "Against 12 measured cases on GaN and SiC, ten of this method's conduction edges were within about 0.8 eV, as often high as low. MgO's was about 3 eV too low, and that of an oxide of Al and Ti 1.5 eV too high. So a change in the barrier for electrons between insulators was no better than predicting none.", "caveats": ["By our own rule, a cell is partly crystallised if its cations' strongest Bragg peak is over half a perfect crystal's. Glassy ones have 0.15 to 0.4 of it, and some lie between.", "The hybrid's gaps of these glasses can miss those of real films by about 2 eV either way. Silica's is 9.9 eV against a measured 8.9 (Afanas'ev and Stesmans, 2000), and MgO's barriers on GaN are 2.3 eV for holes and 0.1 for electrons, against a measured 1.2 and 2.8 (Supardan and colleagues, 2019)."], "quench_ps": 13.8, "partly_crystallised": false, "density_g_cm3": 4.549, "optical_permittivity_zz": 4.256, "gap_ev": {"r2scan": 3.608, "hse06": 4.692, "dielectric_dependent_pbe0": 5.318, "dielectric_dependent_pbe0_with_vibrations": 5.083}, "cations": {"Ti": {"anions_around": 4.833, "median_bond_angstrom": 1.909}, "Y": {"anions_around": 6.393, "median_bond_angstrom": 2.304}}, "largest_force_left_ev_angstrom": 0.054, "structure_from_learned_potential": {"lattice_angstrom": [[11.443, 0.0, 0.0], [0.0, 11.443, 0.0], [0.0, 0.0, 11.443]], "sites_fractional": [["O", 0.2596, 0.7361, 0.3662], ["O", 0.2447, 0.4944, 0.5409], ["O", 0.7936, 0.0789, 0.5527], ["Y", 0.2669, 0.0222, 0.109], ["O", 0.9148, 0.8141, 0.9933], ["O", 0.6513, 0.2203, 0.8813], ["Ti", 0.5462, 0.4578, 0.1452], ["O", 0.2334, 0.9085, 0.7143], ["O", 0.8024, 0.7791, 0.2726], ["Y", 0.4387, 0.2162, 0.9402], ["O", 0.253, 0.9433, 0.4635], ["O", 0.469, 0.4362, 0.2877], ["Y", 0.6206, 0.4319, 0.6215], ["Ti", 0.2591, 0.063, 0.7481], ["O", 0.5444, 0.0546, 0.3515], ["Ti", 0.125, 0.2834, 0.8237], ["O", 0.6589, 0.3332, 0.2086], ["Ti", 0.5652, 0.0099, 0.1796], ["O", 0.6166, 0.9269, 0.7666], ["Ti", 0.7613, 0.392, 0.3204], ["Y", 0.0901, 0.8885, 0.3361], ["Y", 0.3027, 0.8128, 0.8707], ["Y", 0.6695, 0.6873, 0.3885], ["N", 0.4875, 0.7525, 0.9046], ["O", 0.2398, 0.4984, 0.3057], ["Y", 0.3354, 0.3739, 0.6561], ["O", 0.4978, 0.7071, 0.3099], ["O", 0.7211, 0.2669, 0.6741], ["Y", 0.7442, 0.9838, 0.4045], ["O", 0.7601, 0.546, 0.3037], ["Y", 0.2167, 0.6465, 0.1957], ["O", 0.4822, 0.445, 0.7574], ["Y", 0.4797, 0.7514, 0.1201], ["O", 0.6957, 0.3404, 0.4537], ["Y", 0.9205, 0.7892, 0.8021], ["N", 0.4639, 0.3819, 0.0395], ["O", 0.792, 0.7345, 0.5456], ["Y", 0.0048, 0.1669, 0.2697], ["Ti", 0.9413, 0.6956, 0.5151], ["O", 0.2841, 0.2824, 0.8246], ["Ti", 0.7752, 0.3225, 0.8228], ["Y", 0.7251, 0.2019, 0.0641], ["Y", 0.0931, 0.4311, 0.4167], ["Y", 0.2955, 0.3494, 0.1852], ["O", 0.4087, 0.7672, 0.5719], ["Y", 0.8223, 0.9203, 0.1276], ["N", 0.6282, 0.8808, 0.0765], ["O", 0.3371, 0.0283, 0.8866], ["Y", 0.9883, 0.3855, 0.0802], ["Y", 0.2356, 0.1319, 0.4478], ["Ti", 0.9121, 0.6563, 0.2452], ["Y", 0.2222, 0.7835, 0.5645], ["O", 0.9167, 0.2007, 0.1057], ["O", 0.0988, 0.4421, 0.7813], ["O", 0.6102, 0.5809, 0.0539], ["O", 0.3036, 0.1959, 0.0711], ["O", 0.9051, 0.9716, 0.7784], ["O", 0.5803, 0.5981, 0.5359], ["O", 0.1004, 0.3351, 0.2251], ["O", 0.253, 0.8145, 0.0597], ["O", 0.9914, 0.6503, 0.6639], ["N", 0.7833, 0.4789, 0.7627], ["O", 0.0872, 0.2651, 0.9667], ["O", 0.313, 0.1569, 0.6276], ["O", 0.7342, 0.7337, 0.8501], ["O", 0.6111, 0.8593, 0.4738], ["Y", 0.5861, 0.7681, 0.6392], ["O", 0.7209, 0.0584, 0.2176], ["O", 0.114, 0.1235, 0.7782], ["Y", 0.7843, 0.5717, 0.961], ["Y", 0.5199, 0.26, 0.3725], ["O", 0.1434, 0.5224, 0.0319], ["O", 0.9599, 0.5843, 0.8761], ["O", 0.8015, 0.3758, 0.9835], ["O", 0.9004, 0.5551, 0.1209], ["O", 0.3394, 0.2356, 0.3338], ["O", 0.9255, 0.9899, 0.3105], ["O", 0.0795, 0.9816, 0.0454], ["O", 0.0344, 0.8235, 0.5075], ["O", 0.4665, 0.363, 0.5242], ["O", 0.4184, 0.9256, 0.2007], ["Ti", 0.623, 0.8394, 0.9087], ["Y", 0.9719, 0.0924, 0.9255], ["O", 0.0695, 0.2234, 0.4634], ["O", 0.2786, 0.6132, 0.8353], ["O", 0.7944, 0.046, 0.97], ["N", 0.9832, 0.6045, 0.3832], ["Y", 0.4444, 0.5473, 0.9165], ["O", 0.9168, 0.2491, 0.7948], ["Y", 0.7433, 0.0683, 0.7486], ["Ti", 0.9423, 0.5008, 0.7193], ["Y", 0.8732, 0.2533, 0.5435], ["Ti", 0.0711, 0.821, 0.0388], ["N", 0.044, 0.7583, 0.1877], ["O", 0.3794, 0.5896, 0.1067], ["O", 0.5357, 0.1271, 0.085], ["O", 0.1649, 0.0545, 0.2706], ["Ti", 0.1282, 0.5789, 0.8884], ["O", 0.9582, 0.4249, 0.5799], ["O", 0.8969, 0.3181, 0.3461], ["Y", 0.3876, 0.5596, 0.4212], ["Y", 0.4283, 0.8752, 0.3965], ["O", 0.1082, 0.7527, 0.8866]]}, "structure_after_r2scan": {"lattice_angstrom": [[11.577, -0.014, 0.271], [-0.014, 11.429, -0.204], [0.271, -0.204, 11.21]], "sites_fractional": [["O", 0.23, 0.7495, 0.353], ["O", 0.2799, 0.5892, 0.5633], ["O", 0.7861, 0.0896, 0.5586], ["Y", 0.2719, 0.0435, 0.155], ["O", 0.969, 0.8754, 0.9567], ["O", 0.6523, 0.2019, 0.8709], ["Ti", 0.5596, 0.4293, 0.1399], ["O", 0.18, 0.8699, 0.7371], ["O", 0.7897, 0.78, 0.2671], ["Y", 0.441, 0.202, 0.9228], ["O", 0.224, 0.9503, 0.5041], ["O", 0.4655, 0.4221, 0.2786], ["Y", 0.6179, 0.4569, 0.617], ["Ti", 0.2939, 0.0084, 0.6776], ["O", 0.5637, 0.0717, 0.3648], ["Ti", 0.1671, 0.2669, 0.782], ["O", 0.6652, 0.3173, 0.2022], ["Ti", 0.5651, 0.017, 0.1879], ["O", 0.6494, 0.8991, 0.7755], ["Ti", 0.7544, 0.3888, 0.3156], ["Y", 0.0691, 0.8831, 0.3682], ["Y", 0.3049, 0.8069, 0.8672], ["Y", 0.6577, 0.6975, 0.3908], ["N", 0.494, 0.7434, 0.8825], ["O", 0.2306, 0.4851, 0.3184], ["Y", 0.3318, 0.458, 0.6849], ["O", 0.4829, 0.7195, 0.3286], ["O", 0.697, 0.2903, 0.6659], ["Y", 0.7417, 0.9919, 0.4041], ["O", 0.7517, 0.5449, 0.3051], ["Y", 0.1804, 0.6306, 0.2097], ["O", 0.4995, 0.4753, 0.7655], ["Y", 0.4356, 0.7749, 0.1549], ["O", 0.6763, 0.3477, 0.4476], ["Y", 0.9954, 0.8307, 0.7572], ["N", 0.4639, 0.3718, 0.0348], ["O", 0.7918, 0.6833, 0.5346], ["Y", 0.9989, 0.1488, 0.2536], ["Ti", 0.9366, 0.6429, 0.5303], ["O", 0.3172, 0.2938, 0.8048], ["Ti", 0.7589, 0.3312, 0.8092], ["Y", 0.7256, 0.1874, 0.0519], ["Y", 0.0617, 0.4138, 0.3837], ["Y", 0.296, 0.347, 0.1747], ["O", 0.3872, 0.8465, 0.6259], ["Y", 0.8068, 0.8875, 0.0971], ["N", 0.596, 0.8797, 0.0883], ["O", 0.3561, 0.0104, 0.8222], ["Y", 0.9923, 0.3676, 0.0479], ["Y", 0.2141, 0.1404, 0.4669], ["Ti", 0.9027, 0.6552, 0.2455], ["Y", 0.217, 0.7636, 0.557], ["O", 0.9146, 0.1927, 0.0887], ["O", 0.136, 0.42, 0.7394], ["O", 0.6094, 0.5615, 0.0611], ["O", 0.299, 0.191, 0.052], ["O", 0.9299, 0.0037, 0.7554], ["O", 0.5524, 0.6186, 0.5392], ["O", 0.0953, 0.3189, 0.2062], ["O", 0.2652, 0.8582, 0.0604], ["O", 0.9793, 0.6381, 0.6999], ["N", 0.7777, 0.4933, 0.7728], ["O", 0.0818, 0.2407, 0.9141], ["O", 0.3874, 0.0883, 0.5645], ["O", 0.7588, 0.7506, 0.9519], ["O", 0.6136, 0.8673, 0.4927], ["Y", 0.5523, 0.7752, 0.6619], ["O", 0.7272, 0.0409, 0.2029], ["O", 0.1806, 0.134, 0.6798], ["Y", 0.7897, 0.5623, 0.9716], ["Y", 0.4965, 0.2602, 0.3939], ["O", 0.1618, 0.4873, 0.0345], ["O", 0.9819, 0.5079, 0.8935], ["O", 0.7924, 0.363, 0.979], ["O", 0.9111, 0.5447, 0.1237], ["O", 0.3297, 0.2151, 0.3195], ["O", 0.9216, 0.9956, 0.3398], ["O", 0.0875, 0.0131, 0.0887], ["O", 0.0226, 0.7907, 0.5433], ["O", 0.4415, 0.3935, 0.5281], ["O", 0.4143, 0.9512, 0.244], ["Ti", 0.6218, 0.8279, 0.9253], ["Y", 0.9814, 0.0732, 0.9364], ["O", 0.0544, 0.241, 0.4663], ["O", 0.29, 0.5934, 0.8341], ["O", 0.7923, 0.0297, 0.9563], ["N", 0.9937, 0.6075, 0.3648], ["Y", 0.4511, 0.5514, 0.9392], ["O", 0.906, 0.3002, 0.7431], ["Y", 0.7495, 0.0555, 0.7542], ["Ti", 0.9385, 0.4803, 0.7294], ["Y", 0.8626, 0.26, 0.5452], ["Ti", 0.0897, 0.8472, 0.0547], ["N", 0.0246, 0.7729, 0.1828], ["O", 0.3497, 0.6132, 0.1135], ["O", 0.5321, 0.1244, 0.0862], ["O", 0.1516, 0.0482, 0.3091], ["Ti", 0.14, 0.5596, 0.8998], ["O", 0.939, 0.4635, 0.5558], ["O", 0.8872, 0.3114, 0.3383], ["Y", 0.3929, 0.5597, 0.408], ["Y", 0.4395, 0.9352, 0.441], ["O", 0.1268, 0.7178, 0.9338]]}, "run_times": ["r²SCAN and HSE06 on the channel's crystal in our DFT code (4 atoms): 11 s on 16 vCPUs (Intel Xeon).", "melt, quench and vibrations of the glass with PET-MAD, 6 runs (103 atoms): 1,602 to 2,187 s each on 4 vCPUs (AMD EPYC).", "r²SCAN relaxation of the glass in our DFT code, 6 runs (103 atoms): 245 to 1,110 s each on 16 vCPUs (AMD EPYC, Intel Xeon).", "levels of the glass in our DFT code, once with HSE06 and twice with dielectric-dependent PBE0, 6 runs (103 atoms): 384 to 641 s each on 16 vCPUs (Intel Xeon).", "melt and quench of the insulator on the channel with PET-MAD, 10 runs (282 atoms): 990 to 2,743 s each on 16 vCPUs (AMD EPYC).", "r²SCAN relaxation of the stack in our DFT code, 10 runs (372 atoms): 400 to 1,207 s each on 16 vCPUs (AMD EPYC, Intel Xeon)."]}